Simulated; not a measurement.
{"formula": "YPtCu", "space_group": "Cmcm", "property": "electric field gradients and quadrupole couplings", "method": {"name": "r²SCAN", "program": "dft", "known_error": "These runs use's own PAW data, which differ from the ground state's."}, "notes": ["The gradients are for atoms at rest. Vzz is the tensor's principal value of largest size. A coupling is the size of eQVzz/h, for the isotope's tabulated quadrupole moment Q (Stone, IAEA, INDC(NDS)-0833, 2021).", "Spin–orbit coupling is left out, which can move the gradients at and beside Pt. In our tests it moved some heavy elements' by next to nothing, and Bi's in Bi₂Se₃ by over half.", "We haven't compared a gradient at Pt with measurement, so the known error doesn't cover it."], "caution": "Some of these results are doubtful; see the notes after them.", "values": {"sites": {"Y": {"Vzz_1e21_V_per_m2": 4.77, "asymmetry": 0.52}, "Pt": {"Vzz_1e21_V_per_m2": 15.6, "asymmetry": 0.79, "Vzz_axis": "along b (towards a neighbouring Y)"}, "Cu": {"Vzz_1e21_V_per_m2": 5.51, "asymmetry": 0.3, "isotope": "63Cu", "quadrupole_coupling_size_MHz": 29.3, "highest_NQR_line_MHz": 14.9}}}, "structure": {"cell": {"a": 4.186, "b": 9.788, "c": 5.45}, "sites": [["Y", "4c", 0, 0.2965, 0.25], ["Pt", "4c", 0, 0.595, 0.25], ["Cu", "4a", 0, 0, 0]], "relaxed_in": "r²SCAN", "starting_structure": "a calculated one from the Alexandria database"}, "ground_state": {"method": "r²SCAN", "program": "dft", "energy_above_hull_meV_per_atom": 41, "magnetic_order": "none"}, "notes_on_the_results": {"notes": ["By Löwdin's projections in the DFT code, Pt's d orbitals hold 9.09 electrons, and dxy + dx²−y² − (dxz + dyz)/2 − dz² is −0.02, with z along the axis of Vzz. These counts move charge from anions to cations, so they compare only between sites with like neighbours, and to about 0.03 electron. A positive imbalance makes Vzz more positive, but uneven p orbitals, which aren't counted, often outweigh it.", "The gradient at Pt is what is left of large parts that cancel.", "At Y and Cu, a coarser mesh of k-points may change the gradient by up to a quarter, or by 0.04 × 10²¹ V/m² where it is small."]}, "run_times": {"this_property": ["r²SCAN single point with electric field gradients (6 atoms, 3,600 k-points): 2.8 min on 4 vCPUs (Intel Xeon).", "r²SCAN single point with electric field gradients on a coarser k-mesh as a check (6 atoms, 1,620 k-points): 62 s on 4 vCPUs (Intel Xeon).", "r²SCAN single point (6 atoms, 750 k-points): 23 s on 4 vCPUs (AMD EPYC).", "Together these used 17 vCPU-minutes."]}}